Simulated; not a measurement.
{"formula": "La2CoCrO6", "space_group": "R-3", "property": "lattice thermal conductivity", "of": {"temperature_K": 300}, "method": {"name": "the phonons' Boltzmann equation with three-phonon, four-phonon and isotope scattering but none by spins, and wave-like tunnelling between branches, on forces from r²SCAN+U", "program": "The DFT code, phono3py 4.13 and FourPhonon 1.3, with our own scripts for the force constants", "known_error": "In our test of r²SCAN near 300 K on 44 crystals that are bonded in three dimensions, it lay typically 13% above single crystals' measured values and 50% above polycrystals', and one in ten was off by a factor of 2. None of those was a metal or a magnet, or held hydrogen."}, "notes": ["The crystal is taken as perfectly ordered, and any mixing of its elements on one kind of site, as in a solid solution, would usually lower the conductivity, and greatly if their masses differ widely.", "The conductivity is a mean over directions, for the perfect lattice as it is at 0 K, whether or not that survives to this temperature.", "The force constants were fitted to the forces in 142 randomly displaced supercells, with Born charges found by perturbation theory with PBEsol+U, on the crystal as relaxed in that, with a U of 3.32 eV on Co and 2.8 eV on Cr.", "The forces are those of the ferromagnetic state that was calculated, at 0 K. Heat that the spins carry is left out, and so is their scattering of phonons. That scattering would lower the lattice's part, above all where the spins are disordered. In our test at 300 K, MnF₂, MnO and MnTe, and NiO and Fe₂O₃ with a U, came out at 0.7 to 1.4 times their measured conductivities, but Cr₂O₃ at 3.4 times.", "The strongest bonds set the cubic forces' share, which says little of a loosely held atom.", "The carriers' medians are weighted by the heat that each mode carries, and that of the free path needn't be the product of the other two. These medians follow whichever modes still carry the heat, so more scattering can raise them.", "Branches are counted from the lowest at each wavevector.", "The phonons' mesh has 1,215 wavevectors, and a listed mode's share of the heat is that of all its equivalent wavevectors together. The modes nearest Γ also stand for the longer waves that the mesh misses, so their shares, and those of the lowest frequencies, depend on the mesh.", "Tunnelling between branches is in the conductivity, and is left out of the shares of the heat and of the medians.", "The heat capacity and the diffusivity too are the vibrations' alone.", "Wavevectors q are in the reciprocal axes of the conventional cell.", "The remaining notes are on the crystal's structure and ground state.", "In our tests on oxides, the gap in r²SCAN with a U missed measured ones by 0.5 eV on average, and was about as often too wide as too narrow.", "r²SCAN+U can choose the wrong magnetic order, or give one to a crystal that really has none."], "values": {"conductivity_W_per_m_K": 3.9, "conductivity_by_axis_W_per_m_K": {"a": 3.5, "b": 3.5, "c": 4.5}, "isotopically_pure_conductivity_W_per_m_K": 3.9, "conductivity_in_100_nm_grains_W_per_m_K": 3.2, "conductivity_by_axis_within_one_100_nm_grain_W_per_m_K": {"a": 2.9, "b": 2.9, "c": 3.7}, "frequency_below_which_heat_is_carried_in_100_nm_grains_cm-1": {"50%": 104, "90%": 353}, "percent_of_heat_by_the_lowest_three_branches_in_100_nm_grains": 51, "lattice_thermal_diffusivity_mm2_per_s": 1.3, "isochoric_heat_capacity_MJ_per_m3_K": 2.86, "heat_carriers": {"median_free_path_nm": 8.4, "median_speed_km_per_s": 3.0, "median_lifetime_ps": 3.5, "percent_of_heat_capacity_that_carries_half_the_heat": 1.8}, "frequency_below_which_heat_is_carried_cm-1": {"50%": 82, "90%": 333}, "percent_of_heat_by_frequency_cm-1": {"0 to 50": 26, "50 to 100": 31, "100 to 150": 9, "150 to 200": 6, "200 to 250": 6, "250 to 300": 7, "300 to 350": 6, "350 to 400": 3, "400 to 450": 1, "over 450": 4}, "percent_of_heat_by_branch": {"1": 20, "2": 26, "3": 13, "4": 2, "5": 2, "6": 2, "7 to 30": 33}, "modes_that_carry_the_most_heat": [{"branch": 1, "at": "q = (1/9, 0, 0)", "equivalent_wavevectors": 6, "frequency_cm-1": 27, "speed_km_per_s": 3.5, "lifetime_ps": 26, "percent_of_heat": 3.5}, {"branch": 3, "at": "q = (1/9, 0, 1/5)", "equivalent_wavevectors": 6, "frequency_cm-1": 61, "speed_km_per_s": 6.1, "lifetime_ps": 8.8, "percent_of_heat": 2.8}, {"branch": 2, "at": "q = (1/9, 0, 0)", "equivalent_wavevectors": 6, "frequency_cm-1": 30, "speed_km_per_s": 3.7, "lifetime_ps": 18, "percent_of_heat": 2.8}, {"branch": 3, "at": "q = (1/9, 0, 0)", "equivalent_wavevectors": 6, "frequency_cm-1": 50, "speed_km_per_s": 5.9, "lifetime_ps": 7.0, "percent_of_heat": 2.6}, {"branch": 3, "at": "q = (0, 0, 1/5)", "equivalent_wavevectors": 2, "frequency_cm-1": 34, "speed_km_per_s": 6.6, "lifetime_ps": 27, "percent_of_heat": 2.5}, {"branch": 2, "at": "q = (0, 1/9, 1/5)", "equivalent_wavevectors": 6, "frequency_cm-1": 35, "speed_km_per_s": 3.6, "lifetime_ps": 23, "percent_of_heat": 2.5}, {"branch": 2, "at": "q = (1/9, 0, 1/5)", "equivalent_wavevectors": 6, "frequency_cm-1": 35, "speed_km_per_s": 3.5, "lifetime_ps": 17, "percent_of_heat": 1.8}, {"branch": 1, "at": "q = (0, 1/9, 1/5)", "equivalent_wavevectors": 6, "frequency_cm-1": 34, "speed_km_per_s": 3.4, "lifetime_ps": 17, "percent_of_heat": 1.7}], "heat_capacity_weighted_anharmonic_linewidth_percent_of_frequency": 2.7, "cubic_forces_at_classical_thermal_displacements_percent_of_harmonic": 14, "four_phonon_percent_of_heat_carrying_phonons_scattering": 14, "tunnelling_percent_of_conductivity": 10}, "structure": {"cell": {"a": 5.486, "c": 13.17}, "sites": [["La", "6c", 0, 0, 0.2494], ["Co", "3a", 0, 0, 0], ["Cr", "3b", 0, 0, 0.5], ["O", "18f", 0.0043, 0.444, 0.7493]], "relaxed_in": "r²SCAN+U (U = 2.3 eV on Co and 1 eV on Cr)", "starting_structure": "a calculated one from the Alexandria database"}, "ground_state": {"method": "r²SCAN+U", "program": "dft", "energy_above_hull_meV_per_atom": 0, "magnetic_order": "ferromagnetic"}, "notes_on_the_results": {"notes": ["The conductivity would be 16% higher without four-phonon scattering, and 2% lower in the relaxation-time approximation.", "Our own correction for the longest sound waves, which phono3py's mesh samples poorly, gives 9% of the conductivity.", "The grains' walls are taken to scatter every phonon. The conductivity in grains includes 0.38 W/(m K) of tunnelling, which was calculated again with the walls' scattering added to the modes' widths. The values by axis within one grain include tunnelling.", "Tunnelling isn't calculated again for the mean values without four-phonon scattering and with one isotope of each element, but is held at 0.38 W/(m K).", "By the fitted force constants, the lowest optical mode at Γ is 67 cm⁻¹, with 83% of its kinetic energy on O and 17% on La; and the lowest mode of the waves that double the cell, at q = (0, 1/2, 1), is 72 cm⁻¹, with 75% of its kinetic energy on La and 25% on O. A mode can be low because its atoms are heavy, so these shares needn't show which atom is held most loosely.", "A separate calculation of its harmonic spectrum, by frozen waves, found no imaginary mode at its own wavevectors."]}, "run_times": {"this_property": ["Drawing of randomly displaced supercells: 2 s on 4 vCPUs (Intel Xeon).", "r²SCAN+U single point, 146 runs (spin-polarised): from 16 s (40 atoms, 12 k-points) to 78 s (50 atoms, 25 k-points) on 16 vCPUs (AMD EPYC), summing to 79 min.", "PBEsol+U single point, 2 runs (10 atoms, spin-polarised): 10 s (98 k-points) and 20 s (7×7×7 k-mesh) on 4 vCPUs (AMD EPYC).", "PBEsol+U relaxation (10 atoms, 98 k-points, spin-polarised, 5 steps): 13 s on 4 vCPUs (AMD EPYC).", "PBEsol+U single point with band energies (10 atoms, 7×7×7 k-mesh, bands at 91 k-points, spin-polarised): 8 s on 16 vCPUs (AMD EPYC).", "PBEsol+U single point with band energies (10 atoms, 7×7×7 k-mesh, bands at 10 k-points, spin-polarised): 15 s on 4 vCPUs (AMD EPYC).", "PBEsol+U DFPT permittivity and Born charges with their ground state (10 atoms, 6×6×6 k-mesh, further k-points of its own for the field's response, spin-polarised): 35 s on 16 vCPUs (AMD EPYC).", "phono3py and FourPhonon, phonon Boltzmann transport with three-phonon scattering and randomly sampled four-phonon processes, after a fit of force constants to given forces (10 atoms, 1,215 three-phonon q-points): 4.4 min on 16 vCPUs (AMD EPYC).", "Together these used 23 vCPU-hours."]}}